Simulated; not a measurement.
{"formula": "Sr2HfMoO6", "space_group": "P2_1/c", "property": "magnetic ground state among collinear orders", "method": {"name": "r²SCAN+U (U = 2.7 eV on Mo)", "program": "dft", "known_error": "On oxides and halides with a U in our tests, it told rightly whether a magnet has a net moment or is an antiferromagnet in 158 of 184, missed measured ordered moments by 0.3 μB on average, and gave an order to 10 of 11 that really have none. Its competing phases and elements may have used any of our builds. Put on one zero, their energies agreed within 0.13 meV per atom in nine of ten, but about one magnetic run in fifty ended in another state."}, "notes": ["The moments are spins alone, and a site's is that within a sphere whose radius is about 0.4 of its atom's shortest bond. That holds only a third to three quarters of a 4d or 5d ion's spin.", "A label such as O1 counts that element's sites, in the structure's order.", "The values with spin–orbit coupling rest on a further run, with no atom moved and the spins started along c. All the others leave it out.", "The gap in r²SCAN+U may be too narrow, but a U on Mo or W can also open a gap in a crystal that is really a metal."], "caution": "Some of these results are doubtful; see the notes after them.", "values": {"magnetic_order": "antiferromagnetic", "kind_of_order_is_decided_in_this_method": true, "net_moment_μB_per_formula_unit": 0.0, "site_moments_μB": {"Mo": [1.08, -1.08], "O1": [0.03, -0.03]}, "with_spin_orbit": {"sizes_of_spin_moments_μB": {"Mo": 1.08}}, "without_it_on_the_same_k_points": {"sizes_of_spin_moments_μB": {"Mo": 1.08}}, "list_of_orders": [{"order": "an order that has the ground state's share of opposed spins among its nearest pairs (spins opposed in half of the Mo–Mo pairs at 5.71 Å and all at 5.75 Å)", "energy_meV_per_magnetic_atom": -6.8}, {"order": "spins opposed in half of the Mo–Mo pairs at 5.71 Å and half at 5.75 Å", "energy_meV_per_magnetic_atom": -3.3}, {"order": "parallel spins", "energy_meV_per_magnetic_atom": 0}, {"order": "spins opposed in half of the Mo–Mo pairs at 5.71 Å and none at 5.75 Å", "energy_meV_per_magnetic_atom": 4.7}, {"order": "spins opposed in all of the Mo–Mo pairs at 5.71 Å and none at 5.75 Å", "energy_meV_per_magnetic_atom": 13.1}]}, "structure": {"cell": {"a": 5.756, "b": 5.745, "c": 9.866, "beta": 125.54}, "sites": [["Sr", "4e", 0.2436, 0.0216, 0.7497], ["Hf", "2a", 0, 0, 0], ["Mo", "2d", 0.5, 0, 0.5], ["O", "4e", 0.186, 0.2262, 0.4643], ["O", "4e", 0.2468, 0.7295, 0.4672], ["O", "4e", 0.318, 0.0101, 0.2542]], "relaxed_in": "r²SCAN+U (U = 2.7 eV on Mo)", "starting_structure": "a calculated one from the Alexandria database"}, "ground_state": {"method": "r²SCAN+U", "program": "dft", "energy_above_hull_meV_per_atom": 7}, "notes_on_the_results": {"notes": ["By their coarse meshes of k-points, the list's energies can be several meV off.", "Spins are opposed in half of the Mo–Mo pairs at 5.71 Å and in all at 5.75 Å. The spins form (110) layers 1.8 Å apart, two up and two down.", "This is the lowest state found from nine collinear starts and from another calculation's result. The list's distances and energies, per Mo, are from rougher runs with fewer k-points, on the structure relaxed from parallel spins. With the two compared states relaxed and with the full k-points, this state lies 8.9 meV per Mo below parallel spins. The list leaves out the state without moments, which lies at +1259.", "The electrons with a U may settle in several states, and this is the lowest that a search found in this cell.", "The search for the ground state also went on from the structure and moments of another calculation of this crystal, which had ended lower than its usual starts, and whose times aren't counted here."]}}